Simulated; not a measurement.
{"material": "amorphous SiO₂/largely crystalline HfO₂ with an oxide layer of 75% Ge and 25% Al", "family": "dipole layers between amorphous silica and largely crystalline hafnia", "design": {"dopant": "Ge", "codopant": "Al", "share": 25}, "added_cations_1e14_per_cm2": {"Al": 1.81, "Ge": 5.44}, "method": "Learned potentials made this structure. NEP89 quenched the two films, and PET-MAD relaxed them, and then, with every mass set to 25 u, melted the middle of the stack at 5000 K, held it at 3200 K for 4.5 ps, cooled it to 1400 K in 9 ps and then to 100 K, and relaxed it. r²SCAN at 500 eV (PAW, Γ point, dipole correction) then relaxed it for up to 12 steps, towards 0.12 eV/Å. Atoms tagged 0 stayed where the potentials put them, and those tagged 2 moved as one body. The undoped stacks' and crystalline oxides' values were calculated beforehand in the DFT code, with the same PAW files. A threshold shift is the vacuum step of a blank, which is the same stack with a layer of HfO₂, less this stack's.", "check_against_measurements": "This method missed its check: for six elements, differences between mean shifts were 0.32 V off, where 0.25 was allowed and predicting no change gives 0.44. That supports a large change's direction, and not its size. The other quantities are unchecked. Measured with Al alone, in other stacks: +40 mV for each 10¹⁴/cm² (Suarez-Segovia et al., IEEE Electron Device Letters), and +0.12 V for 0.56 nm of its oxide (Zheng et al., IEEE Transactions on Electron Devices, 2022). No measured shift was compared for Ge.", "limits": "There is no silicon channel, gate metal or fixed charge, and the layer was put at the interface by hand. The potentials have no explicit long-range electrostatics. PET-MAD's energies favour large dipoles more than r²SCAN's do, so it probably exaggerates differences between layers. The slab's free faces can set its gap. The melt's height is fixed by an assumed volume for each oxide, which the added thickness mostly repeats.", "note": "This is one small glass. Its step scatters from glass to glass by 0.6 to 1.2 V, depending on the layer, so only the mean of many is a prediction. A state's shares are as the DFT code divides it among the atoms, and another division would give other shares.", "zero_of_the_shifts": "The blank only adds HfO₂ to HfO₂, which should shift nothing, yet its vacuum step lies 0.26 ± 0.05 V from that of the stack with no layer, for an unknown cause. So the zero of these shifts is unsure by about that much, and those from the blank were mostly more negative than the measured ones.", "threshold_shift_of_all_cells_V": {"mean": 0.017, "standard_error": 0.077, "cells": 126, "mean_from_the_stack_with_no_layer": 0.277}, "r2SCAN": {"vacuum_step_hafnia_less_silica_eV": -1.244, "slab_gap_eV": 3.813, "highest_filled_state_shares": {"O": 0.95, "Si": 0.0, "Hf": 0.05, "Ge": 0.0, "Al": 0.0}, "lowest_empty_state_shares": {"O": 0.59, "Si": 0.03, "Hf": 0.1, "Ge": 0.27, "Al": 0.02}, "threshold_shift_V": -0.125, "largest_force_left_eV_per_angstrom": 0.699, "dopants": {"Al": {"effective_coordination_number": 4.33, "oxygen_bond_angstrom": 1.83, "share_of_its_oxygens_on_Si": 0.25, "share_of_its_oxygens_on_Hf": 0.75}, "Ge": {"effective_coordination_number": 4.14, "oxygen_bond_angstrom": 1.775, "share_of_its_oxygens_on_Si": 0.22, "share_of_its_oxygens_on_Hf": 0.7}}, "Si_O_Si_bridges": 42, "oxygens_on_one_Si": 12, "O_O_bonds": 0}, "structure_from_the_learned_potentials": {"cell_angstrom": [10.5, 10.5, 29.0], "elements": "O O Si O O O O Si Si O O Si O O O Si O O Si Si Si O O Si O O O Si O O Si Si O O O O O Si Si O O O Si Si O O Si O O Si O O O O O O O O O Si O Si Si O O O O Si Si O O Si Hf O O O Hf Hf O O O Hf O Hf O Hf Hf O O Hf Hf O O O O Hf O O O O Hf Hf O Hf Hf O O O O O O O O O Hf Hf Hf Hf O O O O O Hf O O Hf O O O O Hf O O O Hf Hf O O O Hf O O O O Ge O O O Al O O O Ge Ge O O O O O Ge Ge O Al O O Ge", "tags": "10001011101011000110110111110011001110110101000100010101111001010000100011221212111121222222212221121212211211221112122212211111111212221122122111111111111111111111111", "positions_angstrom": [[9.857, 2.998, 10.432], [0.514, 7.755, 8.074], [7.578, 5.099, 6.113], [5.448, 2.96, 7.467], [9.446, 0.715, 11.363], [6.96, 9.418, 5.895], [7.95, 6.529, 11.655], [0.042, 3.588, 11.795], [2.611, 0.54, 9.536], [1.35, 4.02, 5.528], [3.389, 7.734, 14.412], [0.034, 3.964, 6.513], [1.191, 1.264, 9.815], [5.838, 6.003, 12.913], [3.249, 5.728, 5.758], [6.077, 6.374, 8.366], [7.47, 6.648, 5.539], [9.768, 6.221, 9.735], [10.094, 1.424, 10.059], [3.808, 7.034, 6.523], [5.666, 3.026, 10.83], [9.99, 5.068, 12.121], [5.039, 7.69, 5.694], [8.087, 0.209, 12.15], [1.627, 3.527, 11.59], [7.372, 9.963, 10.901], [6.39, 1.714, 10.277], [6.563, 5.751, 11.448], [6.71, 7.757, 7.799], [0.316, 5.029, 7.704], [6.37, 0.155, 9.816], [4.079, 9.307, 11.195], [4.504, 6.445, 7.897], [2.979, 3.756, 7.6], [7.114, 1.175, 13.013], [3.06, 0.06, 11.016], [10.111, 7.861, 11.772], [4.164, 3.02, 8.424], [9.504, 6.418, 11.312], [8.719, 9.718, 13.304], [4.05, 3.232, 5.276], [1.84, 6.131, 9.733], [5.555, 2.891, 5.86], [4.617, 8.744, 14.208], [9.461, 0.794, 8.707], [3.743, 1.508, 8.832], [9.966, 0.881, 7.177], [5.115, 9.653, 9.993], [0.534, 10.145, 6.864], [2.902, 4.169, 6.008], [2.411, 9.718, 8.604], [6.046, 6.293, 9.994], [6.595, 4.036, 5.348], [4.684, 2.564, 11.999], [0.008, 2.388, 6.9], [5.982, 7.961, 14.631], [6.738, 4.135, 11.332], [3.666, 5.341, 11.569], [3.387, 7.899, 10.891], [0.559, 6.25, 8.715], [9.084, 4.483, 5.947], [6.212, 6.335, 14.473], [1.488, 8.949, 7.518], [4.723, 3.76, 9.719], [8.576, 0.774, 6.367], [6.12, 1.372, 5.685], [6.996, 5.216, 7.648], [7.029, 0.372, 6.621], [2.628, 6.49, 11.144], [2.605, 8.134, 6.632], [6.599, 0.377, 8.246], [6.583, 7.89, 6.175], [3.254, 3.723, 12.648], [2.595, 4.77, 14.414], [6.541, 5.58, 23.716], [1.622, 0.332, 21.91], [4.025, 7.519, 19.661], [2.733, 9.079, 22.192], [3.162, 1.837, 16.512], [9.399, 3.83, 21.712], [9.635, 5.539, 17.696], [2.125, 0.234, 18.961], [2.038, 4.265, 18.024], [7.006, 3.947, 19.454], [4.098, 2.082, 23.68], [1.823, 6.686, 14.472], [0.146, 0.329, 23.297], [4.152, 0.333, 21.716], [9.347, 2.082, 23.672], [2.736, 2.082, 22.201], [7.983, 5.579, 22.188], [9.346, 5.585, 23.668], [6.542, 9.075, 23.717], [2.815, 1.95, 19.923], [1.29, 2.08, 23.724], [5.397, 0.326, 23.301], [4.149, 3.829, 21.717], [4.538, 4.098, 17.463], [4.232, 9.986, 15.171], [6.868, 3.828, 21.909], [5.401, 0.379, 19.807], [5.396, 7.327, 23.295], [0.18, 0.818, 14.987], [5.397, 3.828, 23.302], [7.984, 2.079, 22.194], [0.266, 8.335, 14.664], [3.009, 5.679, 20.117], [1.619, 3.83, 21.911], [5.42, 8.928, 19.966], [0.686, 6.711, 19.262], [9.396, 7.329, 21.705], [6.869, 0.328, 21.907], [8.14, 5.575, 20.073], [8.43, 8.977, 20.11], [3.583, 3.632, 15.76], [0.144, 3.83, 23.3], [3.688, 3.882, 19.446], [2.733, 5.582, 22.194], [1.288, 5.582, 23.718], [9.4, 0.334, 21.71], [9.496, 8.477, 17.737], [4.147, 7.327, 21.71], [6.541, 2.076, 23.721], [10.438, 9.533, 16.445], [8.119, 2.157, 20.14], [7.596, 3.118, 17.644], [8.908, 0.356, 19.643], [7.055, 0.383, 18.584], [7.066, 5.588, 17.643], [2.683, 9.078, 19.972], [5.451, 2.526, 19.617], [0.144, 7.329, 23.292], [8.926, 0.788, 16.664], [1.616, 7.33, 21.9], [4.099, 9.078, 23.667], [7.983, 9.079, 22.186], [8.388, 4.644, 16.381], [5.381, 5.201, 19.465], [6.867, 7.329, 21.899], [1.29, 9.077, 23.717], [9.279, 7.155, 19.389], [9.348, 9.08, 23.662], [4.097, 5.582, 23.672], [0.2, 0.582, 19.002], [1.692, 6.647, 12.478], [5.347, 5.717, 17.409], [7.688, 5.811, 14.91], [5.16, 5.621, 15.555], [10.306, 2.554, 13.103], [6.406, 2.046, 14.346], [4.228, 0.115, 18.15], [10.142, 3.55, 16.034], [1.668, 9.875, 17.178], [1.056, 1.292, 13.477], [4.362, 0.596, 16.455], [4.98, 3.076, 14.521], [7.902, 2.763, 15.055], [2.519, 2.086, 13.803], [1.059, 10.193, 12.747], [1.4, 6.464, 16.41], [0.941, 5.623, 17.876], [9.512, 2.065, 15.47], [6.031, 1.176, 16.03], [7.333, 1.428, 17.205], [4.407, 7.12, 17.759], [4.721, 9.302, 12.688], [10.292, 8.996, 13.06]]}, "structure_after_r2SCAN": {"cell_angstrom": [10.5, 10.5, 29.0], "elements": "O O Si O O O O Si Si O O Si O O O Si O O Si Si Si O O Si O O O Si O O Si Si O O O O O Si Si O O O Si Si O O Si O O Si O O O O O O O O O Si O Si Si O O O O Si Si O O Si Hf O O O Hf Hf O O O Hf O Hf O Hf Hf O O Hf Hf O O O O Hf O O O O Hf Hf O Hf Hf O O O O O O O O O Hf Hf Hf Hf O O O O O Hf O O Hf O O O O Hf O O O Hf Hf O O O Hf O O O O Ge O O O Al O O O Ge Ge O O O O O Ge Ge O Al O O Ge", "tags": "10001011101011000110110111110011001110110101000100010101111001010000100011221212111121222222212221121212211211221112122212211111111212221122122111111111111111111111111", "positions_angstrom": [[9.97, 3.038, 10.388], [0.514, 7.755, 8.074], [7.578, 5.099, 6.113], [5.448, 2.96, 7.467], [9.448, 0.763, 11.32], [6.96, 9.418, 5.895], [7.992, 6.63, 11.59], [0.155, 3.653, 11.74], [2.629, 0.537, 9.52], [1.35, 4.02, 5.528], [3.586, 7.837, 14.157], [0.034, 3.964, 6.513], [1.216, 1.251, 9.835], [5.923, 5.91, 12.796], [3.249, 5.728, 5.758], [6.077, 6.374, 8.366], [7.47, 6.648, 5.539], [9.779, 6.176, 9.716], [10.12, 1.449, 10.035], [3.808, 7.034, 6.523], [5.896, 3.061, 10.786], [9.989, 5.075, 12.114], [5.039, 7.69, 5.694], [8.125, 0.183, 12.104], [1.735, 3.64, 11.642], [7.443, 9.901, 10.852], [6.45, 1.664, 10.276], [6.67, 5.773, 11.346], [6.71, 7.757, 7.799], [0.316, 5.029, 7.704], [6.43, 0.106, 9.8], [4.157, 9.289, 11.084], [4.504, 6.445, 7.897], [2.979, 3.756, 7.6], [7.19, 1.167, 12.935], [3.168, 0.071, 10.965], [10.167, 7.874, 11.66], [4.164, 3.02, 8.424], [9.542, 6.429, 11.285], [8.802, 9.707, 13.239], [4.05, 3.232, 5.276], [1.876, 6.122, 9.667], [5.555, 2.891, 5.86], [4.81, 8.856, 14.028], [9.461, 0.794, 8.707], [3.743, 1.508, 8.832], [9.966, 0.881, 7.177], [5.176, 9.603, 9.876], [0.534, 10.145, 6.864], [2.902, 4.169, 6.008], [2.411, 9.718, 8.604], [6.026, 6.339, 9.972], [6.595, 4.036, 5.348], [5.267, 2.835, 12.266], [0.008, 2.388, 6.9], [6.182, 8.064, 14.374], [7.018, 4.212, 11.014], [3.726, 5.34, 11.492], [3.439, 7.894, 10.815], [0.559, 6.25, 8.715], [9.084, 4.483, 5.947], [6.389, 6.44, 14.283], [1.488, 8.949, 7.518], [4.724, 3.641, 9.802], [8.576, 0.774, 6.367], [6.12, 1.372, 5.685], [6.996, 5.216, 7.648], [7.029, 0.372, 6.621], [2.682, 6.48, 11.062], [2.605, 8.134, 6.632], [6.599, 0.377, 8.246], [6.583, 7.89, 6.175], [3.475, 3.778, 12.702], [2.648, 4.859, 14.273], [6.832, 5.869, 23.358], [1.913, 0.621, 21.552], [4.297, 7.838, 19.312], [3.024, 9.368, 21.834], [3.196, 1.983, 16.351], [9.69, 4.119, 21.354], [9.948, 5.616, 17.312], [2.397, 0.52, 18.506], [2.336, 4.398, 17.656], [7.354, 4.171, 19.094], [4.39, 2.371, 23.323], [2.0, 6.854, 14.326], [0.438, 0.617, 22.94], [4.443, 0.622, 21.358], [9.638, 2.37, 23.314], [3.027, 2.37, 21.843], [8.274, 5.868, 21.83], [9.637, 5.873, 23.31], [6.834, 9.364, 23.359], [3.072, 2.228, 19.581], [1.581, 2.369, 23.366], [5.689, 0.615, 22.943], [4.44, 4.118, 21.359], [4.87, 4.26, 17.291], [4.418, 10.087, 14.988], [7.159, 4.116, 21.552], [5.707, 0.654, 19.467], [5.687, 7.616, 22.937], [0.47, 0.912, 14.727], [5.688, 4.117, 22.944], [8.276, 2.368, 21.836], [0.46, 8.425, 14.531], [3.316, 5.952, 19.738], [1.91, 4.119, 21.553], [5.7, 9.208, 19.652], [0.898, 6.82, 19.022], [9.688, 7.617, 21.347], [7.16, 0.617, 21.549], [8.427, 5.833, 19.733], [8.703, 9.272, 19.763], [3.47, 3.927, 15.881], [0.435, 4.118, 22.942], [4.037, 4.112, 19.222], [3.024, 5.87, 21.837], [1.58, 5.871, 23.36], [9.692, 0.622, 21.352], [9.762, 8.647, 17.434], [4.438, 7.616, 21.353], [6.833, 2.365, 23.363], [10.686, 9.855, 16.26], [8.451, 2.429, 19.782], [7.855, 3.281, 17.285], [9.179, 0.625, 19.252], [7.352, 0.658, 18.216], [7.402, 5.74, 17.349], [2.939, 9.4, 19.6], [5.766, 2.767, 19.386], [0.435, 7.618, 22.934], [9.047, 0.975, 16.066], [1.907, 7.619, 21.542], [4.39, 9.366, 23.309], [8.274, 9.367, 21.829], [8.65, 4.755, 16.015], [5.73, 5.445, 19.184], [7.158, 7.618, 21.541], [1.582, 9.365, 23.359], [9.525, 7.406, 19.068], [9.639, 9.369, 23.304], [4.388, 5.871, 23.314], [0.391, 0.754, 18.35], [1.725, 6.674, 12.362], [5.674, 5.906, 17.217], [7.9, 5.984, 14.626], [5.377, 5.796, 15.404], [10.416, 2.507, 13.014], [6.321, 2.375, 13.933], [4.506, 0.399, 17.844], [10.321, 3.63, 15.539], [2.011, 10.043, 16.837], [1.287, 1.177, 13.182], [4.518, 0.85, 16.124], [4.805, 3.278, 14.554], [7.959, 3.02, 14.614], [2.787, 1.9, 13.335], [1.107, 10.121, 12.431], [1.834, 6.619, 16.272], [1.19, 5.768, 17.636], [9.641, 2.227, 14.775], [6.136, 1.444, 15.686], [7.55, 1.631, 16.739], [4.806, 7.38, 17.48], [4.904, 9.384, 12.508], [10.359, 8.989, 12.951]]}, "run_times": ["melt and quench of 2 cells with the learned potential PET-MAD, 64 runs (167 atoms): 1,915 to 5,042 s each on 4 vCPUs (AMD EPYC, Intel Xeon).", "r²SCAN relaxation, 128 runs (167 atoms): 102 to 1,306 s each on 16 vCPUs (AMD EPYC, Intel Xeon).", "HSE06 single point, 4 runs (167 atoms): 376 to 426 s each on 16 vCPUs (AMD EPYC)."]}